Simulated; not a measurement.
{"material": "amorphous Ge₃₈Sb₂₃Se₃₉", "nominal_atomic_percent": {"Ge": 38.0, "Sb": 23.0, "Se": 39.0}, "how_its_cells_were_made": "A learned potential (a NEP) cooled 6 melts of about 100 atoms (starting temperature 1200 K) at 0.7 K/ps, under 0.3 GPa, and another, PET-MAD, annealed them. VASP, in r²SCAN+rVV10 without spin, then relaxed each glass's atoms and volume at 0 K. The melts were cooled under a load, which was chosen to bring six trial glasses near their measured densities. So fast a quench leaves more disorder than a real glass has, and the composition may really crystallise or unmix.", "cell": "Number 6 of 6. One cell's values scatter about the glass's.", "atoms_in_the_cell": {"Ge": 39, "Sb": 24, "Se": 40}, "structure": {"method": "A learned potential's quench, last relaxed in r²SCAN+rVV10 by our DFT code.", "cubic_cell_side_angstrom": 14.283, "positions_angstrom": {"Ge": [[0.78, 13.33, 13.41], [7.78, 8.62, 12.41], [0.78, 5.9, 2.76], [7.65, 13.03, 12.42], [2.81, 0.38, 3.83], [12.59, 13.4, 9.8], [2.95, 2.72, 0.95], [10.94, 3.13, 5.13], [6.27, 13.75, 2.82], [4.38, 6.98, 8.45], [8.33, 5.45, 0.41], [7.25, 7.47, 6.22], [10.0, 0.03, 2.57], [10.88, 6.79, 10.32], [5.36, 3.32, 1.28], [10.12, 14.01, 9.71], [9.02, 4.06, 2.27], [12.45, 4.16, 6.81], [6.59, 1.43, 9.42], [10.89, 7.84, 13.78], [2.24, 12.72, 5.49], [9.85, 1.97, 8.52], [7.51, 4.64, 4.09], [12.46, 11.99, 6.26], [11.01, 6.21, 6.85], [1.06, 3.45, 2.33], [7.45, 10.15, 6.26], [13.84, 1.35, 9.82], [6.64, 1.16, 1.0], [3.59, 8.3, 4.53], [8.35, 12.51, 8.78], [5.06, 12.9, 6.82], [3.05, 1.74, 11.35], [2.21, 7.9, 9.05], [14.16, 6.8, 4.84], [14.28, 1.45, 13.54], [8.66, 5.64, 7.26], [8.84, 5.45, 9.72], [11.89, 5.48, 13.75]], "Sb": [[13.88, 10.29, 3.33], [11.33, 10.24, 4.67], [0.52, 9.38, 11.9], [11.51, 4.54, 2.97], [4.82, 6.29, 5.99], [4.19, 9.31, 11.36], [1.65, 10.45, 0.12], [10.78, 11.73, 13.57], [5.75, 9.67, 3.18], [8.44, 3.17, 6.23], [11.91, 0.82, 4.34], [4.45, 11.01, 13.81], [9.2, 1.84, 0.76], [5.56, 2.49, 11.79], [2.4, 7.05, 11.56], [6.24, 8.66, 9.4], [3.23, 1.69, 7.37], [1.09, 9.08, 5.49], [11.5, 7.19, 4.43], [2.12, 10.52, 9.73], [1.86, 3.22, 9.43], [4.38, 4.7, 9.91], [0.75, 4.99, 6.6], [2.56, 7.68, 0.33]], "Se": [[11.85, 9.72, 0.59], [8.87, 3.17, 10.4], [14.16, 12.64, 4.5], [4.59, 11.95, 2.53], [11.44, 8.0, 8.35], [8.61, 7.87, 0.48], [8.06, 11.48, 14.15], [5.8, 3.42, 8.09], [12.79, 6.0, 11.49], [2.49, 13.73, 11.72], [3.15, 6.63, 2.71], [5.19, 10.36, 7.45], [0.24, 6.73, 8.46], [4.45, 14.26, 8.91], [5.79, 0.09, 13.26], [11.69, 13.15, 1.27], [12.11, 3.07, 8.94], [9.09, 10.37, 8.13], [1.45, 2.38, 4.39], [9.67, 4.67, 12.94], [2.91, 0.36, 1.37], [8.35, 12.82, 3.5], [13.28, 12.32, 11.89], [1.23, 14.28, 7.11], [0.0, 7.0, 0.83], [5.2, 0.73, 4.55], [10.2, 8.79, 11.59], [5.25, 4.04, 3.53], [7.44, 13.49, 6.81], [6.64, 12.13, 10.49], [12.66, 2.01, 11.93], [5.3, 8.79, 0.69], [7.13, 6.42, 11.14], [9.56, 0.09, 12.05], [7.84, 7.07, 3.88], [1.87, 3.09, 13.08], [13.4, 2.47, 1.26], [11.14, 13.95, 6.55], [5.99, 5.16, 14.18], [13.18, 11.45, 8.46]]}}, "density": {"method": "The volume that VASP's r²SCAN+rVV10 gave after the learned potential's quench.", "known_error": "It was about 4% under the measured density in 32 chalcogenide glasses and films.", "g_per_cm3": 5.08}, "thermal_conductivity": {"method": "Calculated by the harmonic theory of Allen and Feldman, in r²SCAN+rVV10 without spin, by our plane-wave PAW DFT code. That relaxed the cell's atoms again at its volume, to 0.003 eV/Å, and found its force constants by perturbation theory, at 300 eV and Γ. They were interpolated to 4×4×4 wavevectors. The long-ranged forces of the Born charges are left out in this cell, where the filled and empty levels at that k-point, which may be a defect's, lie within 0.5 eV, and the levels there are smeared by 0.05 eV. A mode's diffusivity sums its couplings to the others by the heat flux, and we gave that sum's delta function a Gaussian's standard deviation of 0.38 meV, which is four spacings of the lower half of the modes. The modes have Bose–Einstein statistics, and the structure is frozen at every temperature. Anharmonicity, the long free paths of sound waves, any electrons' heat and a film's interfaces are left out.", "known_error": "It usually reads low, and it failed its check on changes. For about 35 chalcogenide glasses and films at room temperature, it gave a median of about 0.75 of the measured value, and 0.6 to 1.15 for eight in ten. Most bulk selenides read about 0.7, as did Ge₂Sb₂Te₅, the best-measured film, while one laboratory's films and two Te-rich glasses mostly read high. It followed the changes among bulk Ge–Ga–Se glasses, but among like tellurides it did worse than assuming none. Other temperatures are unchecked, and many such glasses soften or crystallise below 600 K.", "cautions": ["Some of these results are doubtful; see the notes after them."], "at_300_k_w_per_m_k": 0.177, "along_x_y_and_z_at_300_k_w_per_m_k": [0.153, 0.183, 0.196], "by_temperature_w_per_m_k": {"100 K": 0.161, "150 K": 0.171, "200 K": 0.174, "250 K": 0.176, "300 K": 0.177, "400 K": 0.178, "500 K": 0.179, "600 K": 0.179}, "notes_on_the_results": {"cautions": ["In this cell, some interpolated modes away from Γ are imaginary, and are left out."]}}, "run_times": ["r²SCAN+rVV10 relaxation, perturbation theory and Allen–Feldman sums in our DFT code (103 atoms): 1,111 s on 16 vCPUs (AMD EPYC)."]}